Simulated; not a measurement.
{"formula": "La2MgRh3As4", "space_group": "P-4m2", "property": "electric field gradients and quadrupole couplings", "method": {"name": "r²SCAN", "program": "dft", "known_error": "In our tests on 74 crystals, 83 quadrupole couplings of various elements lay typically 10% from the measured ones, and within 25% four times in five, though small ones can be far off."}, "notes": ["The gradients are for atoms at rest. Vzz is the tensor's principal value of largest size. A coupling is the size of eQVzz/h, for the isotope's tabulated quadrupole moment Q (Stone, IAEA, INDC(NDS)-0833, 2021). A site's number counts its element's sites in the structure's order."], "caution": "Some of these results are doubtful; see the notes after them.", "values": {"sites": {"La": {"Vzz_1e21_V_per_m2": -1.65, "asymmetry": 0.58, "isotope": "139La", "quadrupole_coupling_size_MHz": 8.23, "highest_NQR_line_MHz": 1.7}, "Mg": {"Vzz_1e21_V_per_m2": 0.06, "asymmetry": 0.0, "isotope": "25Mg", "quadrupole_coupling_size_MHz": 0.276, "highest_NQR_line_MHz": 0.083}, "Rh1": {"Vzz_1e21_V_per_m2": -0.39, "asymmetry": 0.0}, "Rh2": {"Vzz_1e21_V_per_m2": -4.12, "asymmetry": 0.4}, "As1": {"Vzz_1e21_V_per_m2": -9.11, "asymmetry": 0.0, "Vzz_axis": "along c", "isotope": "75As", "quadrupole_coupling_size_MHz": 68.5, "highest_NQR_line_MHz": 34.3}, "As2": {"Vzz_1e21_V_per_m2": -8.94, "asymmetry": 0.0, "Vzz_axis": "along c", "isotope": "75As", "quadrupole_coupling_size_MHz": 67.2, "highest_NQR_line_MHz": 33.6}, "As3": {"Vzz_1e21_V_per_m2": -4.29, "asymmetry": 0.02, "Vzz_axis": "at right angles to c", "isotope": "75As", "quadrupole_coupling_size_MHz": 32.3, "highest_NQR_line_MHz": 16.1}}}, "structure": {"cell": {"a": 4.338, "c": 10.309}, "sites": [["La", "2g", 0, 0.5, 0.2646], ["Mg", "1a", 0, 0, 0], ["Rh", "1b", 0.5, 0.5, 0], ["Rh", "2g", 0, 0.5, 0.6122], ["As", "1c", 0.5, 0.5, 0.5], ["As", "1d", 0, 0, 0.5], ["As", "2g", 0, 0.5, 0.8541]], "relaxed_in": "r²SCAN", "starting_structure": "a calculated one from the Alexandria database"}, "ground_state": {"method": "r²SCAN", "program": "dft", "energy_above_hull_meV_per_atom": 74, "magnetic_order": "none"}, "notes_on_the_results": {"notes": ["By Löwdin's projections, As1's p orbital along the axis of Vzz holds 1.27 electrons, and the two across it 1.10 each on average; As2's p orbital along the axis of Vzz holds 1.26 electrons, and the two across it 1.10 each on average; As3's p orbital along the axis of Vzz holds 1.41 electrons, and the two across it 1.29 each on average. These counts move charge from anions to cations, so they compare only between sites with like neighbours, and to about 0.03 electron. In our tests an imbalance of under 0.2 electron followed the gradient poorly.", "At La, Mg, Rh1 and Rh2, a coarser mesh of k-points may change the gradient by up to a quarter, or by 0.04 × 10²¹ V/m² where it is small."]}, "run_times": {"this_property": ["r²SCAN single point with electric field gradients (10 atoms, 2,000 k-points): 30 s on 16 vCPUs (AMD EPYC).", "r²SCAN single point with electric field gradients (10 atoms, 968 k-points): 51 s on 4 vCPUs (AMD EPYC).", "r²SCAN single point (10 atoms, 432 k-points): 39 s on 4 vCPUs (AMD EPYC).", "Together these used 14 vCPU-minutes."]}}